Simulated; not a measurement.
{"formula": "BaFe2Se4", "space_group": "I4/m", "property": "magnetic ordering temperature, exchange couplings and magnons", "method": {"name": "r²SCAN linear response, with a classical Monte Carlo", "program": "The DFT code and UppASD 6.0.2", "known_error": "On insulators it came within a fifth of the measured ordering temperature for 10 of 16 in our first test, but within a quarter for only 3 of 11 in a second, where it gave 0.5 to 5 times the measured one."}, "notes": ["The spins are turned slightly, with all the electrons free to relax, and the energy is mapped on E = −Σ J e·e over pairs of unit vectors, so a positive J favours parallel spins.", "The magnons are from linear spin-wave theory without anisotropy.", "The response is on a k-mesh of 216 points, with 82 empty bands and a smearing of 0.05 eV.", "The Curie–Weiss temperature is much rougher than an ordering temperature, and can have the wrong sign where couplings compete.", "A coupling's neighbours are the number of such pairs that an atom of its first site has, on average.", "With the same couplings, quantum spins S would have mean-field and Curie–Weiss temperatures (S + 1)/S times as large as these classical ones.", "For Cr, Mn, Fe and Ni, r²SCAN's couplings are about 1.1 to 1.7 times too strong (judging by Alaei et al., arXiv:2504.15764). Classical spins order too low, which partly hides that in the temperature.", "The remaining notes are on the crystal's structure and ground state.", "A real form can lie above another if it is made at high pressure or temperature. DFT can also misrank two forms, as r²SCAN puts rutile above anatase, and hcp Co above bcc.", "r²SCAN can choose the wrong magnetic order, or give one to a crystal that really has none."], "caution": "The crystal's structure or ground state is in some doubt; see the notes after the results.", "structure": {"cell": {"a": 8.091, "c": 5.58}, "sites": [["Ba", "2a", 0, 0, 0], ["Fe", "4d", 0, 0.5, 0.25], ["Se", "8h", 0.1987, 0.3761, 0]], "relaxed_in": "r²SCAN", "starting_structure": "a calculated one from the Materials Project"}, "values": {"neel_temperature_K": 400, "mean_field_temperature_K": 1870, "curie_weiss_temperature_K": -2090, "model_keeps_the_order": true, "magnon_bandwidth_meV": 227, "fastest_magnon_speed_km_per_s": 100, "slowest_magnon_speed_km_per_s": 28, "mean_spins_with_what_they_induce_μB": {"Fe": 3.98}, "chief_couplings": [{"pair": "Fe–Fe", "distance_Å": 2.79, "neighbours": 2, "spins": "opposed", "J_meV": -248.2}, {"pair": "Fe–Fe", "distance_Å": 5.58, "neighbours": 2, "spins": "parallel", "J_meV": -15.6}, {"pair": "Fe–Fe", "distance_Å": 7.99, "neighbours": 4, "spins": "opposed", "J_meV": -2.8}, {"pair": "Fe–Fe", "distance_Å": 7.99, "neighbours": 4, "spins": "opposed", "J_meV": 0.1}]}, "measured": ["The measured magnetic order is antiferromagnetic, with canted moments, at 2 K, by neutron diffraction, on a powder (Liu et al., arXiv:2008.08809, 2020).", "A real order can be non-collinear, or repeat over a longer distance than any of the few arrangements that are calculated."], "ground_state": {"method": "r²SCAN", "program": "dft", "energy_above_hull_meV_per_atom": 14, "magnetic_order": "antiferromagnetic"}, "notes_on_the_results": {"notes": ["In this calculation it is an insulator.", "All of one atom's couplings add up to: Fe +482 meV. In such a sum each counts as positive where it favours this order. The model fades them out between 7 and 14 Å, and each sum is of the faded ones, though the chief couplings are given whole. In the model, parallel spins lie 511 meV per spin above this order, with the structure held.", "In the model this order is stable against every small turn, so no spiral, canting or other order lies lower.", "The remaining notes are on the crystal's structure and ground state.", "The crystal lies 14 meV per atom above another structure of this formula, one from our own calculations in space group Cccm.", "Without a U, the gap in r²SCAN of a compound with moments on an open d shell can be several times too narrow."]}, "run_times": {"this_property": ["r²SCAN single point (7 atoms, 96 k-points, spin-polarised, light settings): 13 s on 4 vCPUs (AMD EPYC).", "r²SCAN single point with exchange couplings (7 atoms, 6×6×6 k-mesh, spin-polarised): 1.9 min on 16 vCPUs (AMD EPYC).", "UppASD, classical Heisenberg Monte Carlo temperature scan with the model's ground state and spin waves (2 spins and 142 couplings per cell, supercells of some thousands of spins): 24 s on 16 vCPUs (AMD EPYC).", "Together these used 37 vCPU-minutes."]}}